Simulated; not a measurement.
{"material": "Fd-3m NdPt₂(110) on Fm-3m NbN(100)", "family": "joints between two conductors", "design": {"substrate": "NbN", "film": "NdPt2", "fit": 1}, "method": "One abrupt interface between two stoichiometric slabs in vacuum, at 0 K, with the film strained to the substrate. Indices are on the axes of each space group's standard setting. Each crystal was relaxed beforehand in r²SCAN+rVV10 in VASP. The learned potential PET-MAD ranked its faces and endings, and with D3 chose the arrangement, and but for magnetic metals and some other magnets set the film's thinning and inner displacements and each slab's far face, which DFT holds as they are. r²SCAN+rVV10 in our DFT code (PAW, 480 eV, dipole correction) relaxed up to 6 Å on each side of the interface, and the same atoms of each slab alone, for up to three pairs of endings. The values are those of the pair with the highest work of separation less the cost of its two cuts, which is the potential's less what the bare slabs gain in DFT.", "check_against_measurements": {"summary": "The works were compared with published values for 30 pairs. The 6 pairs of solid elements, whose values rest on estimated surface energies, were 0.27 J/m² off (root mean square), but the 24 of a metal on a carbide, nitride or boride, mostly measured as liquid drops and then raised by 28% (the median by which the solid metals' calculated surface energies exceed their liquids' measured surface tensions), were 1.3 J/m² too high on average, and their differences hardly beat predicting none (1.15 against 1.26 J/m²). The work functions of 41 faces, nearly all of elements, were 0.31 eV off, and 0.11 eV too low on average. Works between other compounds, and the distance, are unchecked. About a fifth of the library was added after this comparison: most of its magnets, ordered alloys and semimetals, every crystal of over 24 atoms, and those with Pr, Nd or a noble gas.", "properties": {"work of separation": {"bar": "missed, with an error in a change of 1.18 J/m², against a bar of 0.45 and 1.44 for predicting no change", "least_change_taken_as_resolved": "1.45 J/m²"}, "contact potential": {"bar": "missed, with an error in a change of 0.41 eV, against a bar of 0.30 and 0.82 for predicting no change", "least_change_taken_as_resolved": "0.45 eV"}}}, "warnings": ["The 4f electrons of Nd are held in the core, as for a trivalent atom, by pslibrary's PAW files with an added f projector that was set by agreement with VASP.", "Nothing tests how far the two crystals would react in time, or whether this interface could be grown. Other faces, endings or oxygen contents can give very different values."], "caution": "Some of these results are doubtful; see the notes after them.", "substrate": {"formula": "NbN", "space_group": "Fm-3m", "lattice_lengths_A": [4.404, 4.404, 4.404], "face": "(100)", "cells_in_the_ending": 1, "outer_planes_before_relaxing": "NbN, NbN at 2.2 Å", "on_the_relaxed_bare_face": "each element's outermost atom lies at a depth of 0.0 Å for N and 0.4 Å for Nb", "bare_work_function_eV": 3.16}, "film": {"formula": "NdPt2", "space_group": "Fd-3m", "lattice_lengths_A": [7.74, 7.74, 7.74], "face": "(110)", "cells_in_the_ending": 1, "outer_planes_before_relaxing": "Pt₂, Nd₂Pt₂ at 1.4 Å, Pt₂ at 2.7 Å", "on_the_relaxed_bare_face": "each element's outermost atom lies at a depth of 0.0 Å for Pt and 0.2 Å for Nd", "note": "The lattice lengths are the unstrained crystal's, and the bare levels the strained film's.", "bare_work_function_eV": 3.93}, "fit": "2 cells of NdPt₂(110) on 9 of NbN(100), with [1-12] along [011], in 87.3 Å² and 168 atoms; the film is strained by +4.5% and −1.4% in the plane and −0.9% along its normal", "values": {"work_of_separation_J_per_m2": 2.23, "shortest_distance_across_A": 2.2, "contact_potential_eV": 0.77}, "standard_errors": {}, "definitions": {"work_of_separation_J_per_m2": "The energy to part the interface into two relaxed slabs, with the film still strained.", "shortest_distance_across_A": "The shortest distance between an atom of the substrate and one of the film.", "contact_potential_eV": "The film's work function less the substrate's, on the bare faces that join."}, "search": ["the learned potential PET-MAD, with D3's dispersion, relaxed 30 placings of 3 pairs of endings, and has a work of separation of 2.02 J/m² for this one", "NbN ends, before relaxing and in one cell of its face, in NbN, NbN at 2.2 Å", "NdPt₂ ends, before relaxing and in one cell of its face, in Pt₂, Nd₂Pt₂ at 1.4 Å, Pt₂ at 2.7 Å", "the potential has no spin, and was given La in place of Nd"], "other_endings": ["in the same DFT with NdPt₂ ending in Pt, Nd₂Pt₂ at 1.4 Å, Pt₂ at 2.7 Å (the cut goes through a plane of Pt₂, and leaves it partly filled, with Pt), which ranks 0.23 J/m² behind: contact potential +0.80 eV and work of separation 1.92 J/m², with a bare work function of 3.96 eV for NdPt₂ and Pt–N nearest across (its joined cell's furthest atom, of Pt, moved 0.64 Å)", "in the same DFT with NdPt₂ ending in Nd₂Pt₂, Pt₂ at 1.4 Å, Nd₂Pt₂ at 2.7 Å, which ranks 0.28 J/m² behind: contact potential +0.00 eV and work of separation 1.95 J/m², with a bare work function of 3.16 eV for NdPt₂ and Nd–N nearest across (its joined cell's furthest atom, of Pt, moved 0.33 Å)"], "bonding": "shortest distance across 2.20 Å (Pt–N, the film's atom first); contacts within 1.17 times their covalent radii and 0.7 Å of both atoms' shortest: Pt–N 4.6 per nm² at 2.20–2.32 Å, Nd–N 2.3 per nm² at 2.57–2.61 Å, Pt–Nb 5.7 per nm² at 2.59–2.98 Å, Nd–Nb 1.1 per nm² at 3.83 Å", "structure": {"cell_A": [[-9.343, 0.0, 0.0], [-3.114, -9.343, 0.0], [0.0, 0.0, 40.32]], "symbols": "Nb N Nb N Nb N Nb N Nb N Nb N Nb N Nb N Nb N Nb N Nb N Nb N Nb N Nb N Nb N Nb N Nb N Nb N Nb N Nb N Nb N Nb N Nb N Nb N Nb N Nb N Nb N Nb N Nb N Nb N Nb N Nb N Nb N Nb N Nb N Nb N Nb N Nb N Nb N Nb N Nb N Nb N Nb N Nb N Nb N Nb N Nb N Nb N Nb N Nb N Nb N Nb N Nb N Nb N Nd Nd Pt Pt Pt Pt Nd Nd Pt Pt Pt Pt Nd Nd Pt Pt Pt Pt Nd Nd Pt Pt Pt Pt Nd Nd Pt Pt Pt Pt Nd Nd Pt Pt Pt Pt Nd Nd Pt Pt Pt Pt Nd Nd Pt Pt Pt Pt Nd Nd Pt Pt Pt Pt Nd Nd Pt Pt Pt Pt", "substrate_atoms": 108, "positions_from_the_learned_potential_A": [[-7.78, -4.67, 7.66], [-9.34, -6.23, 7.38], [-9.34, -6.23, 9.58], [-7.78, -4.67, 9.77], [-7.79, -4.67, 11.93], [-9.34, -6.23, 11.93], [-9.08, -6.31, 14.1], [-7.51, -4.75, 14.15], [-7.74, -4.89, 16.37], [-9.34, -6.41, 16.3], [-9.17, -6.3, 18.44], [-7.68, -4.75, 18.63], [-7.78, -1.56, 7.66], [-9.34, -3.11, 7.38], [-9.34, -3.11, 9.58], [-7.78, -1.56, 9.77], [-7.79, -1.56, 11.93], [-9.34, -3.11, 11.93], [-9.24, -3.38, 14.04], [-7.71, -1.85, 14.11], [-7.58, -1.57, 16.31], [-9.17, -3.17, 16.28], [-9.31, -3.26, 18.43], [-7.7, -1.73, 18.47], [-4.67, -4.67, 7.66], [-6.22, -6.23, 7.38], [-6.23, -6.23, 9.58], [-4.67, -4.67, 9.77], [-4.67, -4.67, 11.93], [-6.23, -6.23, 11.93], [-6.15, -6.5, 14.07], [-4.6, -4.93, 14.08], [-4.53, -4.61, 16.27], [-5.98, -6.26, 16.25], [-6.15, -6.39, 18.37], [-4.5, -4.79, 18.41], [-4.67, -1.56, 7.66], [-6.22, -3.11, 7.38], [-6.23, -3.11, 9.58], [-4.67, -1.56, 9.77], [-4.67, -1.56, 11.93], [-6.23, -3.11, 11.93], [-5.96, -3.17, 14.14], [-4.38, -1.62, 14.12], [-4.65, -1.72, 16.31], [-6.25, -3.29, 16.37], [-6.04, -3.23, 18.5], [-4.44, -1.7, 18.56], [-7.78, -7.79, 7.66], [-9.34, -9.34, 7.38], [-9.34, -9.34, 9.58], [-7.78, -7.78, 9.77], [-7.79, -7.79, 11.93], [-6.23, 0.0, 11.93], [-6.16, -0.28, 14.09], [-7.73, -8.07, 14.09], [-7.62, -7.75, 16.28], [-9.14, -9.34, 16.24], [-6.14, -0.2, 18.37], [-7.66, -7.94, 18.46], [-10.89, -4.67, 7.66], [-3.11, -6.23, 7.38], [-3.11, -6.23, 9.58], [-10.9, -4.67, 9.77], [-10.9, -4.67, 11.93], [-3.11, -6.23, 11.93], [-2.92, -6.35, 14.04], [-10.75, -4.86, 14.23], [-10.74, -4.74, 16.47], [-3.0, -6.3, 16.28], [-2.96, -6.45, 18.47], [-10.76, -4.83, 18.74], [-1.55, -1.56, 7.66], [-3.11, -3.11, 7.38], [-3.11, -3.11, 9.58], [-1.56, -1.56, 9.77], [-1.56, -1.56, 11.93], [-3.11, -3.11, 11.93], [-3.03, -3.35, 14.06], [-1.4, -1.73, 14.19], [-1.44, -1.63, 16.45], [-2.95, -3.15, 16.26], [-2.89, -3.27, 18.41], [-1.44, -1.68, 18.73], [-4.67, -7.79, 7.66], [-6.22, -9.34, 7.38], [-6.23, -9.34, 9.58], [-4.67, -7.78, 9.77], [-4.67, -7.79, 11.93], [-3.11, 0.0, 11.93], [-2.86, -0.04, 14.04], [-4.42, -7.91, 14.21], [-4.54, -7.93, 16.49], [-3.06, -0.12, 16.28], [-2.91, -0.12, 18.42], [-4.59, -7.85, 18.76], [-10.89, -7.79, 7.66], [-12.45, -9.34, 7.38], [-12.46, -9.34, 9.58], [-10.9, -7.78, 9.77], [-10.9, -7.79, 11.93], [-9.34, 0.0, 11.93], [-9.1, -0.15, 14.03], [-10.69, -7.9, 14.19], [-10.84, -7.95, 16.47], [-9.23, -0.14, 16.23], [-9.23, -0.07, 18.46], [-10.68, -7.97, 18.72], [-7.8, -2.72, 32.94], [-4.34, -3.74, 32.94], [-1.4, -3.24, 32.43], [-2.95, -0.9, 32.47], [-6.61, -5.41, 31.82], [-5.52, -1.07, 31.83], [-3.0, -2.63, 30.01], [-6.01, -8.53, 30.02], [-6.05, -3.24, 30.2], [-4.51, -5.58, 30.15], [-5.3, -0.93, 28.78], [-6.83, -5.55, 28.78], [-7.62, -2.61, 27.39], [-4.51, -3.86, 27.39], [-1.39, -3.24, 27.39], [-2.95, -0.9, 27.38], [-6.84, -5.57, 26.03], [-5.29, -0.9, 26.03], [-3.0, -2.6, 24.68], [-6.01, -8.45, 24.57], [-6.06, -3.24, 24.61], [-4.5, -5.56, 24.7], [-5.41, -0.89, 23.24], [-6.74, -5.59, 23.26], [-7.68, -2.44, 21.72], [-4.47, -3.99, 21.79], [-1.4, -3.24, 22.25], [-2.98, -0.92, 22.11], [-6.9, -5.24, 20.66], [-5.2, -1.2, 20.64], [-4.68, -7.39, 32.94], [-10.57, -8.41, 32.94], [-7.62, -7.91, 32.43], [-9.18, -5.57, 32.47], [-0.38, -0.73, 31.82], [-2.41, -5.75, 31.83], [-9.23, -7.3, 30.01], [-9.12, -3.86, 30.02], [-2.94, -7.91, 30.2], [-7.62, -0.91, 30.15], [-2.18, -5.6, 28.78], [-0.6, -0.88, 28.78], [-4.51, -7.29, 27.39], [-10.74, -8.53, 27.39], [-7.62, -7.91, 27.39], [-9.18, -5.57, 27.38], [-0.61, -0.9, 26.03], [-2.17, -5.57, 26.03], [-9.25, -7.37, 24.56], [-9.12, -3.86, 24.65], [-2.95, -7.91, 24.72], [-7.63, -0.93, 24.7], [-2.23, -5.7, 23.32], [-0.55, -0.78, 23.32], [-4.67, -7.57, 21.37], [-10.57, -8.21, 21.32], [-7.63, -7.9, 22.0], [-9.16, -5.54, 22.07], [-0.65, -1.08, 20.75], [-2.19, -5.39, 20.74]], "relaxed_positions_A": [[-7.78, -4.67, 7.66], [-9.34, -6.23, 7.38], [-9.34, -6.23, 9.58], [-7.78, -4.67, 9.77], [-7.79, -4.67, 11.93], [-9.34, -6.23, 11.93], [-9.55, -6.24, 14.08], [-7.96, -4.67, 14.09], [-7.66, -4.63, 16.24], [-9.26, -6.23, 16.3], [-9.36, -6.23, 18.41], [-7.86, -4.64, 18.47], [-7.78, -1.56, 7.66], [-9.34, -3.11, 7.38], [-9.34, -3.11, 9.58], [-7.78, -1.56, 9.77], [-7.79, -1.56, 11.93], [-9.34, -3.11, 11.93], [-9.33, -2.92, 14.08], [-7.59, -1.57, 14.05], [-7.91, -1.61, 16.22], [-9.33, -3.26, 16.27], [-9.42, -2.97, 18.41], [-7.78, -1.55, 18.35], [-4.67, -4.67, 7.66], [-6.22, -6.23, 7.38], [-6.23, -6.23, 9.58], [-4.67, -4.67, 9.77], [-4.67, -4.67, 11.93], [-6.23, -6.23, 11.93], [-6.23, -6.03, 14.08], [-4.5, -4.72, 14.13], [-4.78, -4.65, 16.33], [-6.27, -6.33, 16.24], [-6.14, -6.12, 18.37], [-4.57, -4.64, 18.5], [-4.67, -1.56, 7.66], [-6.22, -3.11, 7.38], [-6.23, -3.11, 9.58], [-4.67, -1.56, 9.77], [-4.67, -1.56, 11.93], [-6.23, -3.11, 11.93], [-6.2, -3.3, 14.16], [-4.7, -1.69, 14.14], [-4.66, -1.4, 16.32], [-6.2, -2.98, 16.36], [-6.21, -3.2, 18.53], [-4.64, -1.55, 18.53], [-7.78, -7.79, 7.66], [-9.34, -9.34, 7.38], [-9.34, -9.34, 9.58], [-7.78, -7.78, 9.77], [-7.79, -7.79, 11.93], [-6.23, 0.0, 11.93], [-6.05, 0.02, 14.11], [-7.78, -7.6, 14.09], [-7.78, -7.94, 16.27], [-9.49, -9.37, 16.28], [-6.24, 0.07, 18.37], [-7.77, -7.74, 18.47], [-10.89, -4.67, 7.66], [-3.11, -6.23, 7.38], [-3.11, -6.23, 9.58], [-10.9, -4.67, 9.77], [-10.9, -4.67, 11.93], [-3.11, -6.23, 11.93], [-2.92, -6.26, 14.05], [-10.85, -4.55, 14.2], [-10.91, -4.71, 16.43], [-3.17, -6.17, 16.26], [-3.09, -6.3, 18.45], [-10.83, -4.64, 18.71], [-1.55, -1.56, 7.66], [-3.11, -3.11, 7.38], [-3.11, -3.11, 9.58], [-1.56, -1.56, 9.77], [-1.56, -1.56, 11.93], [-3.11, -3.11, 11.93], [-3.07, -3.12, 14.05], [-1.68, -1.52, 14.22], [-1.48, -1.63, 16.46], [-3.16, -3.11, 16.32], [-3.04, -3.09, 18.43], [-1.62, -1.48, 18.74], [-4.67, -7.79, 7.66], [-6.22, -9.34, 7.38], [-6.23, -9.34, 9.58], [-4.67, -7.78, 9.77], [-4.67, -7.79, 11.93], [-3.11, 0.0, 11.93], [-3.25, 0.03, 14.09], [-4.65, -7.79, 14.13], [-4.64, -7.74, 16.43], [-2.96, -0.02, 16.31], [-3.13, 0.05, 18.42], [-4.72, -7.7, 18.78], [-10.89, -7.79, 7.66], [-12.45, -9.34, 7.38], [-12.46, -9.34, 9.58], [-10.9, -7.78, 9.77], [-10.9, -7.79, 11.93], [-9.34, 0.0, 11.93], [-9.34, -0.18, 14.08], [-10.9, -7.96, 14.2], [-10.92, -7.73, 16.45], [-9.34, 0.03, 16.29], [-9.34, 0.08, 18.46], [-10.85, -7.83, 18.8], [-7.96, -2.61, 32.81], [-4.51, -3.63, 32.81], [-1.56, -3.13, 32.3], [-3.12, -0.8, 32.35], [-6.78, -5.3, 31.69], [-5.69, -0.97, 31.7], [-3.16, -2.52, 29.89], [-6.17, -8.42, 29.89], [-6.22, -3.13, 30.08], [-4.67, -5.47, 30.02], [-5.46, -0.82, 28.65], [-6.99, -5.44, 28.65], [-7.79, -2.51, 27.26], [-4.67, -3.76, 27.26], [-1.56, -3.13, 27.26], [-3.11, -0.8, 27.26], [-7.0, -5.47, 25.9], [-5.45, -0.8, 25.91], [-3.14, -2.47, 24.61], [-6.19, -8.36, 24.5], [-6.24, -3.14, 24.57], [-4.67, -5.47, 24.61], [-5.52, -0.84, 23.18], [-6.94, -5.48, 23.2], [-7.81, -2.4, 21.82], [-4.64, -3.87, 21.82], [-1.56, -3.12, 22.22], [-3.1, -0.75, 22.0], [-7.11, -5.14, 20.61], [-5.36, -1.13, 20.58], [-4.85, -7.28, 32.81], [-10.74, -8.3, 32.81], [-7.79, -7.8, 32.3], [-9.35, -5.47, 32.35], [-0.55, -0.63, 31.69], [-2.57, -5.64, 31.7], [-9.39, -7.19, 29.89], [-9.29, -3.75, 29.89], [-3.1, -7.81, 30.08], [-7.78, -0.8, 30.02], [-2.35, -5.49, 28.65], [-0.76, -0.77, 28.65], [-4.67, -7.18, 27.26], [-10.9, -8.43, 27.26], [-7.79, -7.8, 27.26], [-9.34, -5.47, 27.26], [-0.78, -0.79, 25.9], [-2.34, -5.47, 25.91], [-9.38, -7.25, 24.51], [-9.33, -3.77, 24.62], [-3.12, -7.8, 24.68], [-7.78, -0.78, 24.6], [-2.4, -5.64, 23.23], [-0.72, -0.62, 23.24], [-4.87, -7.42, 21.34], [-10.77, -8.15, 21.39], [-7.83, -7.81, 21.94], [-9.35, -5.46, 22.04], [-0.74, -1.01, 20.69], [-2.34, -5.21, 20.68]], "largest_force_eV_per_A": 0.065}, "notes_on_the_results": {"warnings": ["Alone, the slab of NdPt₂ has rearranged, moving an atom of Nd by 1.2 Å. Its bare levels are that slab's, and the work is measured against it."]}, "run_times": ["structure search with the learned potential PET-MAD and D3 (168 atoms): 343 s on 16 vCPUs (AMD EPYC).", "r²SCAN+rVV10 relaxation of a slab in our DFT code, 10 runs (60 to 168 atoms): 86 to 1,654 s each on 16 vCPUs (AMD EPYC, Intel Xeon).", "r²SCAN+rVV10 single point of a slab in our DFT code, 3 runs (168 atoms): 261 to 457 s each on 60 vCPUs (Intel Xeon).", "r²SCAN+rVV10 single point of a slab in our DFT code, 4 runs (60 to 108 atoms): 96 to 138 s each on 16 vCPUs (AMD EPYC)."]}